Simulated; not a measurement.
{"formula": "KRh(SeO4)2", "space_group": "R-3", "property": "refractive index and optical absorption", "method": {"name": "r²SCAN by independent particles, moved to HSE06's gap, without excitons, local fields, phonons or spin–orbit coupling", "program": "dft", "known_error": "In our tests on 54 crystals with direct gaps over 1.2 eV, it missed the refractive index measured below the gap by 3% on average, while Abbe numbers were about a quarter too high, and absorption near the edge was often only half the measured."}, "notes": ["If this gap lies between the filled and the empty d levels of Rh, excitations within that shell can absorb light far below it.", "The onsets share the error of HSE06's gap. In our tests on 13 compounds of Ru, Rh or Os without moments, to which it gave under 2.3 eV, HSE06's gap was always wider than the measured one, by 0.35 eV on average.", "Coordinates of k are in the reciprocal axes of the conventional cell.", "The remaining notes are on the crystal's structure and ground state.", "In our tests on compounds of Rh, Ir, Pd, Pt or Au with oxygen or a halogen, the gap in r²SCAN was typically 30 to 50% narrower than HSE06's, which may itself be too wide."], "values": {"refractive_index_at_long_wavelengths": 1.87, "electronic_permittivity": 3.51, "refractive_index_at_589_nm": 1.92, "refractive_index_at_589_nm_by_polarisation": {"across c": 1.93, "along c": 1.89}, "birefringence_at_long_wavelengths": 0.027, "birefringence_at_589_nm": 0.035, "abbe_number": 27, "onset_of_direct_absorption_at_1_per_μm_eV": 4.03, "onset_above_band_gap_eV": 0.16, "onset_of_direct_absorption_at_10_per_μm_eV": 4.29, "direct_absorption_at_589_nm_per_μm": 0, "efficiency_of_an_ideal_solar_cell_0.5_μm_thick_by_direct_absorption_percent": 0.0}, "structure": {"cell": {"a": 4.885, "c": 24.962}, "sites": [["K", "3a", 0, 0, 0], ["Rh", "3b", 0, 0, 0.5], ["Se", "6c", 0, 0, 0.2361], ["O", "6c", 0, 0, 0.301], ["O", "18f", -0.0025, 0.3432, 0.1177]], "relaxed_in": "r²SCAN", "starting_structure": "a calculated one from the Alexandria database"}, "ground_state": {"method": "r²SCAN", "program": "dft", "energy_above_hull_meV_per_atom": 10, "magnetic_order": "none"}, "notes_on_the_results": {"notes": ["Every transition is moved up by 1.64 eV, which makes the least direct gap 3.90 eV, as in HSE06. The band gap in HSE06 is 3.88 eV, and without phonons nothing is absorbed between the two.", "The transition across r²SCAN's least direct gap, at a point near k = (0.23, 0.14, 1.33), is forbidden or nearly so: its Kane energy 2|p|²/m is under 0.01 eV. The first transition at that point whose mean Kane energy is 1 eV or more lies 2.80 eV higher.", "Some polarisation reaches 1 per μm at 4.03 eV, and at 4.13 eV all of them do, a spread of 0.10 eV. By axis, it is first reached at 4.03 eV across c and 4.13 eV along c.", "Up to 11 eV, the mean ε₂, smoothed by 0.1 eV, has 5 peaks, of which the lowest in energy and the most prominent are 1.3 at 4.4 eV, 4.3 at 5.9 eV, 5.6 at 7.0 eV and 2.4 at 10.2 eV."]}, "run_times": {"this_property": ["HSE06 single point with band energies (12 atoms, 64 k-points, bands at 4 k-points): 33 s on 16 vCPUs (Intel Xeon).", "r²SCAN single point with independent-particle optics (12 atoms, 108 k-points, 96 bands, k·p interpolation between the k-points): 41 s on 4 vCPUs (Intel Xeon).", "r²SCAN single point with independent-particle optics (12 atoms, 108 k-points, 1 k-point for the optics, 23 empty bands): 17 s on 4 vCPUs (Intel Xeon).", "Together these used 13 vCPU-minutes."]}}